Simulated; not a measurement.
{"formula": "Ti4AgC3", "space_group": "P6_3/mmc", "property": "optical response and colour of a metal", "method": {"name": "r²SCAN", "program": "dft", "known_error": "In our tests on 21 metals, its reflectance near 633 nm missed the measured one by 4 percentage points in the median, but by 19 to 28 in copper, TiN and AuAl₂, and in an earlier test by 38 in VN."}, "notes": ["The spectrum is that of independent particles, without local fields or spin–orbit coupling. The free electrons' damping isn't calculated, but taken as 0.1 eV. The transitions between bands are smeared by 0.1 eV, and their lifetimes, which would smooth peaks and dips, are left out.", "A reflectance is a flat surface's at normal incidence, and the colour is that of its mirror reflection in daylight. They and ε are means over polarisations. The film is free-standing and has that mean ε, and the sunlight is AM1.5G. The sphere is far smaller than the wavelength, and a value for a range is a mean over photon energy.", "These are the figures of the magnetic order that is given, and can change much with that order. The plasma energy and colour can be far off if the moments are false.", "The lowest plasmon is taken as the first energy at which ε₁ rises through zero with an ε₂ under 2, or under 5 if that zero is sharp. The strongest peak of energy loss can lie far higher. Over 8 eV ε₁ often grazes zero, so the plasmon can be many eV wide, and another zero could have counted. Its energy hasn't been tested against measurement."], "caution": "The crystal's structure or ground state is in some doubt; see the notes after the results.", "values": {"unscreened_plasma_energy_of_free_electrons_eV": 2.8, "polarisation_of_plasmon_and_onset": "none, as they are those of the mean ε", "lowest_plasmon_eV": 11.86, "interband_onset_eV": null, "reflectance_percent": {"450 nm": 45, "550 nm": 46, "633 nm": 49, "650 nm": 50}, "permittivity_at_633_nm": {"ε1": 1.2, "ε2": 17}, "interband_ε2": {"0.5 eV": 65, "0.75 eV": 38, "1 eV": 46, "1.25 eV": 32, "1.5 eV": 23, "2 eV": 16, "3 eV": 13, "5 eV": 8.7}, "colour_CIELAB": {"L*": 74, "a*": 3, "b*": 2, "C*": 4}, "sunlight_absorbed_by_an_opaque_piece_percent": 46, "daylight_through_a_10_nm_film_percent": 30, "width_of_hyperbolic_range_eV": 0.0, "absorption_of_a_small_sphere_in_water_um2_per_um3": {"400 to 700 nm": 16, "700 to 1350 nm": 5.4}, "mean_interband_ε2_from_800_to_2500_nm": 39}, "structure": {"cell": {"a": 3.07, "c": 23.908}, "sites": [["Ti", "4e", 0, 0, 0.151], ["Ti", "4f", "1/3", "2/3", 0.0502], ["Ag", "2c", "1/3", "2/3", 0.25], ["C", "2a", 0, 0, 0], ["C", "4f", "1/3", "2/3", 0.6069]], "relaxed_in": "r²SCAN", "starting_structure": "a calculated one, made by putting other elements into a structure from the Materials Project or the Crystallography Open Database and relaxing it with the learned potential PET-OMat"}, "ground_state": {"method": "r²SCAN", "program": "dft", "energy_above_hull_meV_per_atom": 47, "magnetic_order": "ferromagnetic", "kind_of_order_is_decided_in_this_method": false}, "notes_on_the_results": {"notes": ["The free electrons' plasma energy is 2.80 eV (2.7 across c and 2.9 along c). The mean ε₁ first rises through zero at 0.30 eV, but with an ε₂ of 78 that is too damped to count as a plasmon. The lowest zero that is sharp, or has little loss, is the plasmon at 11.86 eV.", "Up to 8 eV, the mean ε₂ of the transitions between bands has local peaks of 67 at 0.5 eV and 49 at 1.0 eV. It is already over 1 at 0.3 eV, the lowest energy that is looked at, so no onset is given. A clear window, in which it stays under 1 just above the plasmon, is looked for only where the plasmon lies under 5 eV.", "At 633 nm, depending on the polarisation, it reflects 50% across c and 48% along c, a contrast of 2 points.", "The absorption of a small sphere of it in water has no strong, clear peak between 0.5 and 5 eV, but rises to 52 μm² per μm³ by 5 eV. The sphere's plasmon needs ε₁ near −3.5 and a small ε₂.", "From 4.14 eV to 4.95 eV, ε₁ is negative for one polarisation and positive for another, and that is the widest of several such stretches. But to count as hyperbolic it has to be larger in size than ε₂ in both, and no such range is 0.05 eV wide. Within that stretch it comes nearest at 4.32 eV, where ε is −1.2 + 9.8i across c and 1.1 + 8.7i along c.", "The remaining notes are on the crystal's structure and ground state.", "The magnetic order is undecided, since the lowest states are too close to rank with confidence. DFT often gives a metal weak moments that the real one lacks, so this one's may not be real."]}, "run_times": {"this_property": ["r²SCAN single point with independent-particle optics (16 atoms, 768 k-points, 183 bands, k·p interpolation between the k-points, spin-polarised): 99 s on 16 vCPUs (AMD EPYC)."]}}